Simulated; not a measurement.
{"formula": "Co2Ge3S3", "space_group": "R-3", "property": "self-trapping of a carrier as a small polaron", "of": {"carrier": "electron"}, "method": {"name": "r²SCAN supercell at one k-point, searched from several distortions in PBEsol, with the carrier's self-interaction avoided by taking its energy from an orbital of the distorted, neutral cell and its forces from a run with a twentieth of it", "program": "VASP 6.6.1, with our DFT code for the permittivities", "known_error": "In 34 cases in oxides and halides, of which only three were free holes, it agreed with measurement on whether a carrier traps itself."}, "notes": ["Only a few of the crystal's bonds and sites were distorted, so a trap elsewhere isn't ruled out."], "values": {"trapping_energy_eV": 0.0}, "structure": {"cell": {"a": 11.304, "c": 13.877}, "sites": [["Co", "6c", 0, 0, 0.2447], ["Co", "18f", 0.0004, 0.4981, 0.7563], ["Ge", "18f", 0.0109, 0.8376, 0.3396], ["Ge", "18f", 0.0602, 0.4557, 0.6057], ["S", "18f", 0.0189, 0.8381, 0.8345], ["S", "18f", 0.0538, 0.4529, 0.1002]], "relaxed_in": "r²SCAN", "starting_structure": "a calculated one from the Materials Project"}, "ground_state": {"method": "r²SCAN", "program": "our DFT code", "energy_above_hull_meV_per_atom": 0, "magnetic_order": "none"}, "notes_on_the_results": {"notes": ["The supercell has 64 atoms, and its images lie 11.3 Å apart. In that cell, at one mean-value k-point, away from Γ, VASP relaxed two starting distortions with PBEsol, in which none bound the electron, and then the likeliest of them with r²SCAN. In r²SCAN, at that k-point, the undistorted cell's lowest empty orbital is 72% on Co, 15% on Ge and 12% on S, counting only what lies within spheres about the atoms, which would miss much of it if it is s-like.", "No self-trapped electron was found. From the likeliest starting structure it spread too far to count as localised in both functionals, even when the forces that it exerts on the atoms were artificially increased. So the trapping energy is given as 0. A large polaron, wider than the cell, isn't ruled out.", "A starting distortion around a single atom was calculated for Co, and for no other element. Co is kept low-spin, though an electron may really make it high-spin.", "The remaining notes are on the crystal's structure and ground state.", "At its size, the gap in r²SCAN is typically 20 to 40% too narrow, by our tests, and can be under half the real one."]}, "run_times": {"this_property": ["Our DFT code, r²SCAN single point (32 atoms, 3×3×3 k-mesh): 19 s on 4 vCPUs (Intel Xeon 6975P-C).", "Our DFT code, r²SCAN DFPT Γ-point phonons, permittivity and Born charges with their ground state (32 atoms, 54 k-points, further k-points of its own for the field's response): 10 s on one H100 GPU."]}}